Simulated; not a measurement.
{"reaction": "GeMe3(NiPr2) → GeMe3(NHiPr) + propene", "what": "Loss of an alkene from NiPr2 in (diisopropylamino)trimethylgermane, in the gas", "ligands": {"Me": "methyl", "NiPr2": "diisopropylamido", "NHiPr": "isopropylamido"}, "about": "Each species is calculated as one uncharged molecule in vacuum, in its lowest form found, whatever its form in a real solid, liquid or vapour. Molecules are chosen to fill series, and some have never been made.", "series": ["Loss of an alkene from NiPr2 in MMe3(NiPr2), in the gas", "Loss of an alkene from X in GeMe3X, in the gas", "Loss of an alkene from NiPr2 in Ge(NiPr2)Z3, in the gas"], "method": {"program": "The DFT code, in Gaussian basis sets, with all electrons and scalar relativity (X2C).", "structures": "Shapes, conformers and spins were searched with the learned potential OrbMol-v2. The lowest few of each spin were then relaxed in PBE0-D3(BJ), which also gave the harmonic vibrations. That used x2c-TZVPPall on C and H, and the energies' basis on other atoms.", "energies": "Single points on those structures, each with a search for lower electronic states, in x2c-TZVPPall (quadruple zeta from K on) with added diffuse functions, and with no counterpoise correction. Open shells are unrestricted, and so is a singlet where that lowers it. Each species has the spin that is lowest in ωB97M-V, which is the main method. ωB97M(2) is a double hybrid.", "CCSD(T)": "On restricted Hartree–Fock orbitals, in x2c-TZVPPall, plus MP2's change on going to x2c-QZVPPall with added diffuse functions. Hf to Hg instead have cc-pwCVTZ-PP and cc-pwCVQZ-PP, with core potentials. The valence is correlated, with any shells just under it, and the rest is frozen. It isn't extrapolated to a complete basis.", "thermal_terms": "An ideal gas at 1 bar, of rigid rotors with PBE0-D3(BJ)'s unscaled harmonic vibrations. The entropy of modes under about 100 cm⁻¹ is damped by Grimme's formula. Only one conformer counts, so entropies and free energies of floppy molecules are rough. All the methods share these terms, and the spin–orbit shift.", "charges_and_bond_orders": "Intrinsic charges and spin populations come from the DFT code's own form of intrinsic atomic orbitals, and bond orders are Wiberg–Mayer indices in similar orbitals.", "spin_orbit_coupling": "Only degenerate radicals' first-order lowering is counted, from their PBE0 orbitals, or for a free atom from the DFT code's built-in PBE atom."}, "check_against_measurements": "This kind of step is unchecked, as the check had no such case. On 16 measured enthalpies of reductive elimination (of H2, CH4, SiH4 or a halogen, mostly from groups 13 and 14), ωB97M-V is off by a mean of 11 kJ/mol (3.7%), and passes the marks that were set beforehand.", "check_of_the_search": "Of 139 random reactions that were searched again, with 2.5 times the effort and other random starts, 0 of 263 species and 2 of 32 saddles came out over 4 kJ/mol lower. The largest fall in a barrier was 41 kJ/mol (13%). The reaction enthalpies moved by a mean of 0.1 kJ/mol (0.04%). That leaves out 1 whose repeat hadn't ended.", "products_less_reactants": {"enthalpy_at_298_K_kJ_per_mol": {"ωB97M-V": 59.2, "PBE0-D3(BJ)": 66.0, "r²SCAN-D4": 56.5, "ωB97M(2)": 60.2, "CCSD(T)": 57.5}, "agreement": "The 5 values agree on its sign. They span 10 kJ/mol, or 16% of ωB97M-V's.", "its_parts_kJ_per_mol": {"ωB97M-V electronic energy": 69.7, "spin–orbit shift": 0.0, "PBE0-D3(BJ) zero-point energy": -13.8, "heating to 298 K": 3.3}, "PBE0-D3(BJ)_entropy_at_298_K_J_per_mol_K": 199, "ωB97M-V_Gibbs_energy_at_1_bar_kJ_per_mol": {"298 K": 0, "500 K": -41, "700 K": -80}, "D3(BJ)_dispersion's_part_of_PBE0's_value_kJ_per_mol": 25.2}, "barrier": {"path": "One step, in the reactant's spin, in which a hydrogen moves from the alkyl group's second carbon to the ligand's donor atom, whose bond to that group breaks. No other mechanism was searched, and one may be faster.", "search": "It's the lowest found in 32 tries with the learned potential OrbMol-v2, refined in PBE0-D3(BJ). Only the potential's own saddle, which lies close by, was followed downhill to both sides.", "check_against_measurements": "This kind of step is unchecked, as the check had no such case. A check on 9 measured activation energies (of β-hydride elimination from alkyls of B, Al and Ga, and of the decay of SiH4, Si2H6 and GeH4) missed its marks, as only 5 gave a saddle in PBE0. With ωB97M-V added for such saddles, 9 of the same cases give one, and ωB97M-V is off by a mean of 10 kJ/mol (6.3%), and most on Si2H6, whose saddle lies under its products. Its changes between like molecules are 83% off, and too few are clear for a verdict.", "from_the_separate_reactants_to_the_saddle_without_tunnelling": {"enthalpy_at_298_K_kJ_per_mol": {"ωB97M-V": 261.8, "PBE0-D3(BJ)": 256.3, "r²SCAN-D4": 252.4, "ωB97M(2)": 264.1, "CCSD(T)": 262.9}, "agreement": "The 5 values agree on its sign. They span 12 kJ/mol, or 4% of ωB97M-V's.", "its_parts_kJ_per_mol": {"ωB97M-V electronic energy": 276.6, "spin–orbit shift": 0.0, "PBE0-D3(BJ) zero-point energy": -14.3, "heating to 298 K": -0.5}, "PBE0-D3(BJ)_entropy_at_298_K_J_per_mol_K": -4, "ωB97M-V_Gibbs_energy_at_1_bar_kJ_per_mol": {"298 K": 263, "500 K": 264, "700 K": 264}, "D3(BJ)_dispersion's_part_of_PBE0's_value_kJ_per_mol": -3.2}, "saddle_in_PBE0-D3(BJ)": {"imaginary_wavenumber_cm⁻¹": 914, "breaking": [{"bond": "C–H", "length_Å": 1.715, "order": 0.28}, {"bond": "N–C", "length_Å": 1.561, "order": 0.85}], "forming": [{"bond": "N–H", "length_Å": 1.136, "order": 0.57}], "moving_hydrogen's_intrinsic_charge_e": 0.28, "centre's_intrinsic_charge_e": 1.09, "atoms_Å": "Ge 0.000 0.000 0.000; C 0.499 -1.877 0.122; H 0.088 -2.287 1.046; H 1.584 -1.978 0.156; H 0.112 -2.464 -0.711; C -1.885 0.173 -0.442; H -2.152 1.209 -0.646; H -2.467 -0.172 0.415; H -2.150 -0.441 -1.302; C 0.467 0.900 1.648; H 0.049 0.332 2.481; H 1.552 0.945 1.738; H 0.076 1.914 1.684; C -0.021 0.374 -3.600; C 1.083 -0.103 -2.674; C 2.439 -0.098 -3.364; N 1.134 0.672 -1.410; C 1.354 2.212 -1.541; C 0.094 3.011 -1.278; C 2.555 2.387 -0.657; H -0.996 0.360 -3.114; H -0.070 -0.272 -4.478; H 0.169 1.391 -3.948; H 0.866 -1.138 -2.393; H 2.403 -0.742 -4.245; H 3.220 -0.463 -2.697; H 2.723 0.902 -3.691; H 1.635 2.347 -2.588; H 0.306 4.062 -1.476; H -0.752 2.714 -1.906; H -0.211 2.943 -0.232; H 2.313 2.844 0.307; H 2.157 0.740 -0.919; H 3.358 2.949 -1.135"}}, "rates": {"method": "Transition-state theory for this one path, with no tunnelling or recrossing. It's capped where the step or its reverse would outrun the collisions of hard spheres 5 Å across. It's the forward rate alone, in the high-pressure limit, so a small molecule at a reactor's pressure can be far slower, and a surface far faster. The rates aren't checked against measurements, and an error of 10 kJ/mol changes one 8-fold at 300 °C. The methods share their entropies, whose error can be tenfold too, and isn't in the spread.", "200 °C": {"log10_of_the_rate_per_s": {"ωB97M-V": -16.1, "PBE0-D3(BJ)": -15.5, "r²SCAN-D4": -15.1, "ωB97M(2)": -16.3, "CCSD(T)": -16.2}, "spread_across_methods_in_powers_of_ten": 1.3, "in_ωB97M-V": {"set_by": "the saddle", "ΔH_kJ_per_mol": 262, "log10_of_the_prefactor_of_exp(−ΔH/RT)_per_s": 12.8}}, "300 °C": {"log10_of_the_rate_per_s": {"ωB97M-V": -11.0, "PBE0-D3(BJ)": -10.5, "r²SCAN-D4": -10.1, "ωB97M(2)": -11.2, "CCSD(T)": -11.1}, "spread_across_methods_in_powers_of_ten": 1.1, "in_ωB97M-V": {"set_by": "the saddle", "ΔH_kJ_per_mol": 261, "log10_of_the_prefactor_of_exp(−ΔH/RT)_per_s": 12.9}}, "400 °C": {"log10_of_the_rate_per_s": {"ωB97M-V": -7.4, "PBE0-D3(BJ)": -6.9, "r²SCAN-D4": -6.6, "ωB97M(2)": -7.5, "CCSD(T)": -7.4}, "spread_across_methods_in_powers_of_ten": 0.9, "in_ωB97M-V": {"set_by": "the saddle", "ΔH_kJ_per_mol": 261, "log10_of_the_prefactor_of_exp(−ΔH/RT)_per_s": 12.9}}}, "species": [{"species": "GeMe3(NiPr2)", "name": "(diisopropylamino)trimethylgermane", "formula": "C9H23GeN", "spin": "singlet", "starts_relaxed": {"by the learned potential": 32, "by DFT, until clearly higher": 1}, "in_PBE0-D3(BJ)": {"bonds_to_the_centre": [{"ligand": "Me", "count": 3, "distances_Å": {"Ge–C": 1.95}, "bond_order": 0.9, "relaxed_force_constant_N_per_m": 256, "ligand's_intrinsic_charge_e": -0.25}, {"ligand": "NiPr2", "count": 1, "distances_Å": {"Ge–N": 1.847}, "bond_order": 0.86, "relaxed_force_constant_N_per_m": 314, "ligand's_intrinsic_charge_e": -0.32}], "angles_degrees": {"C–Ge–C": [108, 109], "C–Ge–N": [107, 111, 113]}, "centre's_charge_e": {"intrinsic": 1.09, "Bader": 1.76}, "dipole_moment_D": 0.29, "highest_filled_level_eV": -5.67, "orbital_gap_eV": 5.41, "zero_point_energy_kJ_per_mol": 801.3, "entropy_at_298_K_J_per_mol_K": 543, "strongest_harmonic_infrared_bands_[cm⁻¹,km/mol]": [[836, 150], [1230, 131], [3044, 82], [3117, 83], [3125, 90]], "atoms_Å": "Ge 0.000 0.000 0.000; C 0.406 -1.905 0.100; H 0.058 -2.290 1.060; H 1.482 -2.070 0.030; H -0.090 -2.471 -0.688; C -1.929 0.210 -0.263; H -2.205 1.263 -0.309; H -2.473 -0.257 0.560; H -2.239 -0.270 -1.193; C 0.507 0.826 1.691; H -0.065 0.349 2.489; H 1.568 0.674 1.888; H 0.295 1.894 1.713; C -0.001 0.395 -3.682; C 0.998 -0.094 -2.633; C 2.398 -0.208 -3.227; N 0.992 0.683 -1.400; C 1.307 2.099 -1.534; C 0.114 3.021 -1.303; C 2.490 2.506 -0.664; H -1.012 0.428 -3.272; H -0.005 -0.267 -4.551; H 0.251 1.397 -4.036; H 0.696 -1.109 -2.358; H 2.395 -0.860 -4.104; H 3.090 -0.618 -2.490; H 2.780 0.765 -3.545; H 1.619 2.253 -2.572; H 0.386 4.064 -1.485; H -0.715 2.761 -1.963; H -0.243 2.955 -0.272; H 2.250 2.413 0.397; H 3.349 1.866 -0.870; H 2.775 3.544 -0.852"}}, {"species": "GeMe3(NHiPr)", "name": "(isopropylamino)trimethylgermane", "formula": "C6H17GeN", "spin": "singlet", "starts_relaxed": {"by the learned potential": 32, "by DFT, until clearly higher": 3}, "in_PBE0-D3(BJ)": {"bonds_to_the_centre": [{"ligand": "Me", "count": 2, "distances_Å": {"Ge–C": 1.947}, "bond_order": 0.89, "relaxed_force_constant_N_per_m": 260, "ligand's_intrinsic_charge_e": -0.26}, {"ligand": "Me", "count": 1, "distances_Å": {"Ge–C": 1.957}, "bond_order": 0.86, "relaxed_force_constant_N_per_m": 246, "ligand's_intrinsic_charge_e": -0.27}, {"ligand": "NHiPr", "count": 1, "distances_Å": {"Ge–N": 1.841}, "bond_order": 0.87, "relaxed_force_constant_N_per_m": 313, "ligand's_intrinsic_charge_e": -0.34}], "angles_degrees": {"C–Ge–C": [109, 110, 112], "C–Ge–N": [106, 107, 113]}, "centre's_charge_e": {"intrinsic": 1.12, "Bader": 1.77}, "dipole_moment_D": 0.67, "highest_filled_level_eV": -6.19, "orbital_gap_eV": 5.9, "zero_point_energy_kJ_per_mol": 578.2, "entropy_at_298_K_J_per_mol_K": 478, "strongest_harmonic_infrared_bands_[cm⁻¹,km/mol]": [[508, 60], [835, 148], [1199, 74], [3037, 57], [3111, 60]], "atoms_Å": "Ge 0.000 0.000 0.000; C 0.616 0.028 1.846; H -0.228 -0.100 2.524; H 1.328 -0.780 2.024; H 1.111 0.974 2.071; C 1.526 0.312 -1.185; H 1.973 1.285 -0.972; H 1.216 0.294 -2.231; H 2.290 -0.452 -1.036; C -1.388 1.323 -0.316; H -2.242 1.135 0.335; H -1.010 2.326 -0.114; H -1.723 1.288 -1.354; C 0.478 -3.202 -1.709; C -0.031 -2.864 -0.312; C -0.842 -4.019 0.259; N -0.804 -1.634 -0.267; H 1.081 -4.112 -1.707; H 1.081 -2.390 -2.116; H -0.367 -3.365 -2.385; H 0.839 -2.717 0.340; H -0.264 -4.946 0.272; H -1.734 -4.189 -0.350; H -1.168 -3.791 1.274; H -1.535 -1.628 -0.965"}}, {"species": "propene", "name": "propene", "formula": "C3H6", "smiles": "C=CC", "spin": "singlet"}], "run_times": ["search over shapes, conformers and spins, with the learned potential OrbMol-v2, 3 runs (9 to 34 atoms): 18 to 336 s each on 4 vCPUs (AMD EPYC).", "PBE0-D3(BJ) relaxations and vibrations, in the DFT code (34 atoms): 331 s on 16 vCPUs (AMD EPYC).", "single points in four functionals, with PBE0's charges and bond orders, in the DFT code, 2 runs (34 atoms): 174 to 206 s each on 16 vCPUs (AMD EPYC).", "PBE0-D3(BJ) relaxations and vibrations, in the DFT code (25 atoms): 351 s on 8 vCPUs (AMD EPYC).", "single points in four functionals, with PBE0's charges and bond orders, in the DFT code (25 atoms): 201 s on 8 vCPUs (AMD EPYC).", "PBE0-D3(BJ) relaxations and vibrations, in the DFT code (9 atoms): 12 s on 4 vCPUs (AMD EPYC).", "single points in four functionals, with PBE0's charges and bond orders, in the DFT code (9 atoms): 27 s on 4 vCPUs (AMD EPYC).", "CCSD(T) in a triple-zeta basis, and MP2 in a quadruple-zeta one, in the DFT code, 2 runs (34 atoms): 74 to 77 s each on one H200.", "CCSD(T) in a triple-zeta basis, and MP2 in a quadruple-zeta one, in the DFT code (25 atoms): 490 s on 32 vCPUs (AMD EPYC).", "CCSD(T) in a triple-zeta basis, and MP2 in a quadruple-zeta one, in the DFT code (9 atoms): 7 s on 8 vCPUs (AMD EPYC).", "search for the saddle point, with the learned potential OrbMol-v2 (34 atoms): 1,316 s on 4 vCPUs (AMD EPYC).", "PBE0-D3(BJ) saddle search and vibrations, in the DFT code (34 atoms): 211 s on 16 vCPUs (AMD EPYC)."]}